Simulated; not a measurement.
{"formula": "UNi4Al", "space_group": "F-43m", "property": "electric field gradients and quadrupole couplings", "method": {"name": "r²SCAN", "program": "our DFT code", "known_error": "In our tests on 74 crystals, none a known magnet or with a U, 83 quadrupole couplings lay typically 10% from the measured ones, but small ones can be far off, and in four salts with nearly degenerate d orbitals Fe's Mössbauer splittings were mostly 1.6 to 3 times too large."}, "notes": ["The gradients are for atoms at rest. Vzz is the tensor's principal value of largest size. A coupling is the size of eQVzz/h, for the isotope's tabulated quadrupole moment Q (Stone, IAEA, INDC(NDS)-0833, 2021).", "Spin–orbit coupling is left out, which can move the gradients at and beside U. In our tests it moved some heavy elements' by next to nothing, and Bi's in Bi₂Se₃ by over half.", "The gradient at Ni is less sure than the known error says. In our repeats of gradients over 0.3 × 10²¹ V/m² that passed our other checks, our DFT code's and VASP's sizes differed by over a quarter at 17 of 48 sites of Ni and 12 of 44 of Ir, against 4% of all others.", "The gradients are those of the magnetic state, whose order, uneven filling of the orbitals or slight distortion can give a site a gradient or an asymmetry that the structure's symmetry forbids. Where it makes a site's atoms differ, the largest is given. An NQR line leaves out the hyperfine field of that order, which would split it.", "The remaining notes are on the crystal's structure and ground state.", "A partly filled 5f shell has several states in r²SCAN, and a calculation can end in one that is up to 0.1 eV per atom above the lowest, with another gap and another ranking of the magnetic orders. In our tests, r²SCAN's volumes for metals with moments on uranium ran from 4% too small to 7% too large.", "DFT can miss strong correlation in the 5f bands of uranium, so the real states at the Fermi level may be quite different.", "r²SCAN can give a metal moments that are too large, or that the real one lacks, and can choose the wrong order."], "caution": "The crystal's structure or ground state is in some doubt; see the notes after the results.", "values": {"sites": {"U": {"Vzz_1e21_V_per_m2": 0.0}, "Ni": {"Vzz_1e21_V_per_m2": -5.55, "asymmetry": 0.0, "Vzz_axis": "along ⟨111⟩", "isotope": "61Ni", "quadrupole_coupling_size_MHz": 21.8, "highest_NQR_line_MHz": 10.9}, "Al": {"Vzz_1e21_V_per_m2": 0.0}}}, "structure": {"cell": {"a": 6.848}, "sites": [["U", "4a", 0, 0, 0], ["Ni", "16e", 0.6233, 0.6233, 0.6233], ["Al", "4c", 0.25, 0.25, 0.25]], "relaxed_in": "r²SCAN", "starting_structure": "a calculated one from the Materials Project"}, "ground_state": {"method": "r²SCAN", "program": "our DFT code", "energy_above_hull_meV_per_atom": 57, "magnetic_order": "ferrimagnetic"}, "notes_on_the_results": {"notes": ["Among the atoms of Ni, Vzz lies along 4 different directions.", "By Löwdin's projections, Ni's d orbitals hold 8.78 electrons, and dxy + dx²−y² − (dxz + dyz)/2 − dz² is 0.00, with z along the axis of Vzz. These counts move charge from anions to cations, so they compare only between sites with like neighbours, and to about 0.03 electron. A positive imbalance makes Vzz more positive, but uneven p orbitals, which aren't counted, often outweigh it.", "The remaining notes are on the crystal's structure and ground state.", "The ground state's moments on uranium are the spins alone, without the orbital moments that spin–orbit coupling brings. The real moments on uranium, and their order, may be quite different, and in many such metals they vanish.", "Spin–orbit coupling takes the ground state's density of states at the Fermi level from 0.53 to 0.74 per eV per atom. So large a change may come from a sharp peak, and is then unreliable."]}, "run_times": {"this_property": ["Our DFT code, r²SCAN single point with electric field gradients (6 atoms, 17×17×17 k-mesh, spin-polarised): 54 s on 16 vCPUs (AMD EPYC).", "Our DFT code, r²SCAN single point with electric field gradients (6 atoms, 13×13×13 k-mesh, spin-polarised): 68 s on 4 vCPUs (AMD EPYC).", "Our DFT code, r²SCAN single point (6 atoms, 10×10×10 k-mesh, spin-polarised): 61 s on 4 vCPUs (AMD EPYC).", "Together these used 23 vCPU-minutes."]}}